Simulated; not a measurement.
{"formula": "CuHg2InS4", "space_group": "Pmn2_1", "property": "point defect", "of": {"defect": "N on S's site", "site": ["S", "2a", 0, 0.1577, 0.6538]}, "method": {"name": "HSE06 supercell at one k-point, with the atoms held where r²SCAN left them after a search in PBEsol, and corrected for its size", "program": "VASP 6.6.1, with our DFT code for the band gap and the permittivities, our DFT code for the step to the valence-band top, and pydefect 0.10.1 for the correction", "known_error": "Only two deep acceptors' levels were checked, which were 0.06 and 0.13 eV deeper than measured; those tests had no host whose gap r²SCAN closes. Any check of this hybrid's levels against measurement, here or in the notes, used r²SCAN's step from the supercell's highest filled level to the valence-band top. None was repeated with the hybrid's own step, which is used here. That step is calculated in our DFT code, and is taken to be the same in VASP."}, "notes": ["Only the nearest neighbours are listed, so longer bonds may be left out.", "The remaining notes are on the crystal's structure and ground state.", "r²SCAN puts Cu's and Ag's filled d levels too high, so such a compound's gap is typically 0.6 to 1.1 eV too narrow, and can close."], "values": {"host_band_gap_eV": 0.72, "stable_charges": null, "transition_levels": [{"charges": "0/-1", "above_valence_band_eV": 0.24, "below_conduction_band_eV": 0.48}]}, "structure": {"cell": {"a": 8.022, "b": 7.059, "c": 6.648}, "sites": [["Cu", "2a", 0, 0.1621, 0], ["Hg", "4b", 0.2488, 0.3318, 0.4942], ["In", "2a", 0, 0.8377, 0.4979], ["S", "2a", 0, 0.1577, 0.6538], ["S", "2a", 0, 0.8601, 0.1239], ["S", "4b", 0.2359, 0.3202, 0.1069]], "relaxed_in": "r²SCAN", "starting_structure": "a calculated one from the Alexandria database"}, "ground_state": {"method": "r²SCAN", "program": "our DFT code", "energy_above_hull_meV_per_atom": 15, "magnetic_order": "none"}, "notes_on_the_results": {"notes": ["Charges from +1 to −1 were calculated, in a supercell of 48 atoms whose images lie 9.7 Å apart. There, at one mean-value k-point, away from Γ, VASP relaxed twelve defect structures with PBEsol, and then, with r²SCAN, the best at each charge that the defect held. A relaxation stops, often at its first step in the second functional, once it is predicted to gain under 4 meV more in the first or 8 meV in the second, and that gain is counted. One that runs out of steps may have up to 50 meV left. The size correction (after Kumagai and Oba) uses a static permittivity of 15.2 to 17.7 by axis, from our DFT code's perturbation theory with r²SCAN. That functional gives this crystal next to no gap, so the permittivity is a rough one, from a coarse k-mesh that avoids the points of high symmetry. Of three sites it is on the one that is lowest at a charge of −1, by 0.01 and 0.04 eV in PBEsol. Its other charges were started only there, and on another site its levels may differ.", "VASP then ran HSE06 on two of the defect's structures and on the perfect cell, with the atoms held. Those are the states that were stable in r²SCAN or might become so, and the hybrid hasn't tested any other charge. The valence-band top is the perfect cell's highest level, moved by HSE06's own step from its k-point to the true top, and the gap of 0.7 eV is HSE06's by our DFT code. Spin–orbit coupling is left out, and may narrow that gap by up to a few tenths of an eV. The step from the perfect cell's highest filled level to the valence-band top is 0.17 eV, by two HSE06 runs in our DFT code on r²SCAN's structures: the perfect supercell at its one k-point, and the crystal's own cell on a k-mesh. Having only one k-point shifts that level, usually downwards through the exact exchange, and counting the step from it cancels that error.", "The level (0/−1) lies 0.24 eV above the valence-band top and 0.48 eV below the conduction-band bottom.", "Counting from the valence-band top, the study from r²SCAN's energies, in the same gap, has (0/−1) shallow, about 0.029 eV from the valence-band top by a hydrogen-like model.", "At a charge of −1, it has 1 Cu at 1.97 Å, 1 In at 2.12 Å and 2 Hg at 2.20 Å, where S had 1 Cu at 2.30 Å, 1 In at 2.49 Å and 2 Hg at 2.57 Å. At a charge of 0, with one unpaired electron and 50% of the atoms' spin on one Cu, it has 1 Cu at 1.95 Å, 1 In at 2.12 Å and 2 Hg at 2.21 Å, where S had 1 Cu at 2.30 Å, 1 In at 2.49 Å and 2 Hg at 2.57 Å.", "With two or more holes, this defect may have a lower structure than the search found, since the atoms around it can then bond or move in more ways than were tried. So the values that this is likeliest to change aren't given, and the others are for the structures that were found."]}, "run_times": {"this_property": ["Our DFT code, r²SCAN single point (16 atoms, 36 k-points): 11 s on 4 vCPUs (AMD EPYC 9R45).", "Our DFT code, HSE06 single point, 2 runs (16 atoms, 54 k-points): 1.8 to 2.6 min each on 16 vCPUs (AMD EPYC).", "Our DFT code, HSE06 single point with band energies (16 atoms, 54 k-points, bands at 4 k-points): 7.6 min on 16 vCPUs (AMD EPYC).", "Our DFT code, r²SCAN single point with band energies (16 atoms, 54 k-points, bands at 4 k-points): 28 s on 4 vCPUs (Intel Xeon 6975P-C).", "Our DFT code, r²SCAN DFPT permittivity and Born charges with their ground state (16 atoms, 36 k-points): 22 min on 4 vCPUs (AMD EPYC 9R45).", "Our DFT code, r²SCAN DFPT Γ-point phonons with their ground state (16 atoms, 36 k-points): 38 min on 16 vCPUs (AMD EPYC).", "pydefect, finite-size charge corrections, 12 runs: 1 to 3 s each on 4 vCPUs, summing to 24 s.", "Our DFT code, HSE06 single point of the perfect supercell for the step to the valence-band top (48 atoms, 1 k-point): 18 s on 16 vCPUs (Intel Xeon).", "Our DFT code, HSE06 single point with band edges for the step to the valence-band top (16 atoms, 48 k-points): 21 s on 16 vCPUs (Intel Xeon).", "Its runs, timed or not, include those on the perfect crystal, and the semilocal search for the defect's structures."]}}